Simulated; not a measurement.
{"formula": "Nd2Co3Ga9", "space_group": "Cmcm", "property": "Bader charges", "method": {"name": "r²SCAN, with Bader's analysis of the density", "program": "our DFT code", "known_error": "In our tests on ten compounds of lanthanides with 4f in the core, our DFT code's charge on the lanthanide was 0.03 to 0.08 e higher than VASP's, and no other element's differed by more."}, "notes": ["Sites are numbered by element in the order of the structure's list, and are given only where an element's atoms differ by 0.05 e or more.", "A Bader charge is not an oxidation state: in a salt it's usually smaller, and in an alloy it also counts how the atoms share the space.", "Our own script averages the atoms' charges, and gives any maximum of the density on a bond between two like atoms of a non-metal or metalloid to those atoms.", "Electrons between the atoms, as in an electride, count as an atom's unless the density has a maximum there.", "The remaining notes are on the crystal's structure and ground state.", "Nd is calculated as trivalent, with its 4f electrons held in the core, so their moment and levels are left out. Its PAW file is pslibrary's, regenerated with an added f projector that was set by agreement with VASP.", "r²SCAN puts the magnetic metals Cr, Fe and Co too low in energy beside many of their compounds, so one that has been made can seem unstable, most of all where that element is among its competing phases."], "values": {"mean_charges_e": {"Nd": 1.37, "Co": -0.51, "Ga": -0.13}, "charges_of_unlike_sites_e": {"Ga1": -0.19, "Ga2": -0.04, "Ga3": -0.16, "Ga4": -0.15}, "mean_basin_volumes_Å3": {"Nd": 18.6, "Co": 14.5, "Ga": 15.9}}, "structure": {"cell": {"a": 12.72, "b": 7.385, "c": 9.548}, "sites": [["Nd", "8g", 0.1649, 0.1673, 0.25], ["Co", "4a", 0, 0, 0], ["Co", "8e", 0.3298, 0, 0], ["Ga", "4c", 0, 0.8735, 0.25], ["Ga", "8f", 0, 0.3371, 0.0542], ["Ga", "8g", 0.1042, 0.5601, 0.25], ["Ga", "16h", 0.1647, 0.1692, 0.568]], "relaxed_in": "r²SCAN", "starting_structure": "a calculated one from the Materials Project"}, "ground_state": {"method": "r²SCAN", "program": "our DFT code", "energy_above_hull_meV_per_atom": 30, "magnetic_order_without_4f_moments": "none"}, "run_times": {"this_property": ["Our DFT code, r²SCAN single point with Bader charges (28 atoms, 192 k-points): 70 s on 16 vCPUs (AMD EPYC)."]}}